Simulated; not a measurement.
{"material": "amorphous Nb₀.₆Dy₀.₄O₂.₁ on 4H-SiC", "family": "amorphous insulators on GaN and silicon carbide", "design": {"channel": "4H-SiC", "host": "Nb", "guest": "Dy", "share": 0.4, "nitrogen": 0}, "what": "one periodic stack of amorphous Nb₀.₆Dy₀.₄O₂.₁ and 4H-SiC(0001), with two interfaces", "formula": "Dy12Nb18C120H24O75Si120", "method": "Quenched from the melt with the learned potential PET-MAD, and partly relaxed in r²SCAN (our DFT code) with the channel's inner planes held. The barriers use this stack's line-up, HSE06 edges for the channel, and dielectric-dependent PBE0 edges for the vibrating glass. The channel is two mirrored halves, whose backs are capped with hydrogen and face each other across a gap.", "check_against_measurements": {"summary": "Barriers for holes were compared with 18 photoemission values from three groups, mostly of simple oxides on GaN. A change of insulator within one group's values was 0.63 eV off, against 1.03 eV for predicting no change, but among the metal oxides alone it was hardly better than predicting no change. Barriers for electrons failed the same check (1.6 eV off, no better than no change), and oxynitrides, the interface's own dipole and the other properties are unchecked.", "properties": {"barrier for holes": {"bar": "missed, with an error in a change of 0.63 eV, where 0.5 was allowed and predicting no change gives 1.03", "least_change_taken_as_resolved": "0.65 eV"}}, "failed": {"barrier for electrons": "an error in a change of 1.63 eV, against a bar of 0.50 and 1.60 for predicting no change"}}, "known_limit": "Against 12 measured cases on GaN and SiC, ten of this method's conduction edges were within about 0.8 eV, as often high as low. MgO's was about 3 eV too low, and that of an oxide of Al and Ti 1.5 eV too high. So a change in the barrier for electrons between insulators was no better than predicting none. Where our DFT code holds a lanthanide's 4f shell in the core, it uses pslibrary's PAW files with an added f projector. That projector was set by agreement with VASP, so a repeat in VASP isn't wholly independent.", "caveats": ["The learned potential treated Dy as Y. DFT has Dy with its 4f shell in the core, so the edges leave out any 4f levels.", "By our own rule, a cell is partly crystallised if its cations' strongest Bragg peak is over half a perfect crystal's. Glassy ones have 0.15 to 0.4 of it, and some lie between.", "The hybrid's gaps of these glasses can miss those of real films by about 2 eV either way. Silica's is 9.9 eV against a measured 8.9 (Afanas'ev and Stesmans, 2000), and MgO's barriers on GaN are 2.3 eV for holes and 0.1 for electrons, against a measured 1.2 and 2.8 (Supardan and colleagues, 2019)."], "quench_ps": 13.8, "partly_crystallised": false, "strongest_bragg_peak_of_the_cations": 0.204, "barriers_ev": {"electrons": -0.237, "holes": 2.308}, "r2scan_gap_at_one_k_point_ev": 2.04, "largest_force_left_ev_angstrom": 0.107, "structure_from_learned_potential": {"lattice_angstrom": [[9.228, 5.328, 0.0], [-9.228, 5.328, 0.0], [0.0, 0.0, 45.672]], "sites_fractional": [["Si", 0.0003, 0.5003, 0.5998], ["Si", 0.1609, 0.8337, 0.6008], ["Si", 0.9993, 0.9995, 0.6007], ["Si", 0.1629, 0.3332, 0.6003], ["Si", 0.334, 0.6744, 0.6002], ["Si", 0.328, 0.1679, 0.6009], ["Si", 0.4996, 0.5025, 0.6016], ["Si", 0.6668, 0.8349, 0.5985], ["Si", 0.5005, 0.0043, 0.5991], ["Si", 0.663, 0.3333, 0.5993], ["Si", 0.8337, 0.6706, 0.6001], ["Si", 0.8309, 0.1712, 0.6005], ["C", 0.1657, 0.6695, 0.5867], ["C", 0.3306, 0.0009, 0.5875], ["C", 0.1633, 0.1676, 0.5863], ["C", 0.3313, 0.5029, 0.5879], ["C", 0.501, 0.8371, 0.5855], ["C", 0.4964, 0.3343, 0.5868], ["C", 0.6659, 0.6678, 0.5863], ["C", 0.8337, 0.0035, 0.5873], ["C", 0.6657, 0.169, 0.5854], ["C", 0.8323, 0.5017, 0.5871], ["C", 0.9983, 0.8352, 0.5855], ["C", 0.9986, 0.3337, 0.5859], ["Si", 0.1665, 0.6672, 0.5452], ["Si", 0.3326, 0.0002, 0.5454], ["Si", 0.1659, 0.1667, 0.5451], ["Si", 0.3328, 0.5004, 0.5456], ["Si", 0.5001, 0.8339, 0.5446], ["Si", 0.499, 0.3333, 0.5453], ["Si", 0.6665, 0.6666, 0.545], ["Si", 0.8337, 0.0009, 0.5453], ["Si", 0.6666, 0.167, 0.5446], ["Si", 0.8332, 0.5004, 0.5452], ["Si", 0.9998, 0.8338, 0.5448], ["Si", 0.9998, 0.3331, 0.5449], ["C", 0.1667, 0.5, 0.5312], ["C", 0.3333, 0.8333, 0.5312], ["C", 0.1667, 1.0, 0.5312], ["C", 0.3333, 0.3333, 0.5312], ["C", 0.5, 0.6667, 0.5312], ["C", 0.5, 0.1667, 0.5312], ["C", 0.6667, 0.5, 0.5312], ["C", 0.8333, 0.8333, 0.5312], ["C", 0.6667, 1.0, 0.5312], ["C", 0.8333, 0.3333, 0.5312], ["C", 0.0, 0.6667, 0.5312], ["C", 0.0, 0.1667, 0.5312], ["Si", 0.1667, 0.5, 0.4898], ["Si", 0.3333, 0.8333, 0.4898], ["Si", 0.1667, 1.0, 0.4898], ["Si", 0.3333, 0.3333, 0.4898], ["Si", 0.5, 0.6667, 0.4898], ["Si", 0.5, 0.1667, 0.4898], ["Si", 0.6667, 0.5, 0.4898], ["Si", 0.8333, 0.8333, 0.4898], ["Si", 0.6667, 1.0, 0.4898], ["Si", 0.8333, 0.3333, 0.4898], ["Si", 0.0, 0.6667, 0.4898], ["Si", 0.0, 0.1667, 0.4898], ["C", 0.1667, 0.6667, 0.476], ["C", 0.3333, 0.0, 0.476], ["C", 0.1667, 0.1667, 0.476], ["C", 0.3333, 0.5, 0.476], ["C", 0.5, 0.8333, 0.476], ["C", 0.5, 0.3333, 0.476], ["C", 0.6667, 0.6667, 0.476], ["C", 0.8333, 0.0, 0.476], ["C", 0.6667, 0.1667, 0.476], ["C", 0.8333, 0.5, 0.476], ["C", 0.0, 0.8333, 0.476], ["C", 0.0, 0.3333, 0.476], ["Si", 0.1667, 0.6667, 0.4346], ["Si", 0.3333, 0.0, 0.4346], ["Si", 0.1667, 0.1667, 0.4346], ["Si", 0.3333, 0.5, 0.4346], ["Si", 0.5, 0.8333, 0.4346], ["Si", 0.5, 0.3333, 0.4346], ["Si", 0.6667, 0.6667, 0.4346], ["Si", 0.8333, 0.0, 0.4346], ["Si", 0.6667, 0.1667, 0.4346], ["Si", 0.8333, 0.5, 0.4346], ["Si", 0.0, 0.8333, 0.4346], ["Si", 0.0, 0.3333, 0.4346], ["C", 1.0, 0.5, 0.421], ["C", 0.1667, 0.8333, 0.421], ["C", 0.0, 0.0, 0.421], ["C", 0.1667, 0.3333, 0.421], ["C", 0.3333, 0.6667, 0.421], ["C", 0.3333, 0.1667, 0.421], ["C", 0.5, 0.5, 0.421], ["C", 0.6667, 0.8333, 0.421], ["C", 0.5, 1.0, 0.421], ["C", 0.6667, 0.3333, 0.421], ["C", 0.8333, 0.6667, 0.421], ["C", 0.8333, 0.1667, 0.421], ["Si", 1.0, 0.5, 0.3795], ["Si", 0.1667, 0.8333, 0.3795], ["Si", 0.0, 0.0, 0.3795], ["Si", 0.1667, 0.3333, 0.3795], ["Si", 0.3333, 0.6667, 0.3795], ["Si", 0.3333, 0.1667, 0.3795], ["Si", 0.5, 0.5, 0.3795], ["Si", 0.6667, 0.8333, 0.3795], ["Si", 0.5, 1.0, 0.3795], ["Si", 0.6667, 0.3333, 0.3795], ["Si", 0.8333, 0.6667, 0.3795], ["Si", 0.8333, 0.1667, 0.3795], ["C", 0.1667, 0.6667, 0.3657], ["C", 0.3333, 0.0, 0.3657], ["C", 0.1667, 0.1667, 0.3657], ["C", 0.3333, 0.5, 0.3657], ["C", 0.5, 0.8333, 0.3657], ["C", 0.5, 0.3333, 0.3657], ["C", 0.6667, 0.6667, 0.3657], ["C", 0.8333, 0.0, 0.3657], ["C", 0.6667, 0.1667, 0.3657], ["C", 0.8333, 0.5, 0.3657], ["C", 0.0, 0.8333, 0.3657], ["C", 0.0, 0.3333, 0.3657], ["H", 0.1667, 0.6667, 0.3423], ["H", 0.3333, 0.0, 0.3423], ["H", 0.1667, 0.1667, 0.3423], ["H", 0.3333, 0.5, 0.3423], ["H", 0.5, 0.8333, 0.3423], ["H", 0.5, 0.3333, 0.3423], ["H", 0.6667, 0.6667, 0.3423], ["H", 0.8333, 0.0, 0.3423], ["H", 0.6667, 0.1667, 0.3423], ["H", 0.8333, 0.5, 0.3423], ["H", 0.0, 0.8333, 0.3423], ["H", 0.0, 0.3333, 0.3423], ["Si", 0.0023, 0.5049, 0.0002], ["Si", 0.1681, 0.8354, 0.0012], ["Si", 0.9966, 0.0004, 0.0002], ["Si", 0.166, 0.3341, 0.9993], ["Si", 0.3327, 0.6696, 0.001], ["Si", 0.332, 0.1661, 0.9999], ["Si", 0.499, 0.5, 0.9985], ["Si", 0.6667, 0.8335, 0.9993], ["Si", 0.5031, 0.0025, 0.9998], ["Si", 0.6677, 0.3369, 0.9986], ["Si", 0.8344, 0.6723, 0.9983], ["Si", 0.8369, 0.1741, 0.9994], ["C", 0.1668, 0.6686, 0.0147], ["C", 0.3348, 0.0017, 0.014], ["C", 0.1651, 0.1671, 0.0132], ["C", 0.3328, 0.5007, 0.0131], ["C", 0.5016, 0.8346, 0.0136], ["C", 0.4996, 0.334, 0.013], ["C", 0.6667, 0.6673, 0.0131], ["C", 0.8315, 0.0026, 0.0131], ["C", 0.6694, 0.1714, 0.0133], ["C", 0.8343, 0.5044, 0.0124], ["C", 0.0, 0.8358, 0.0135], ["C", 0.0027, 0.3382, 0.0138], ["Si", 0.1665, 0.6667, 0.0556], ["Si", 0.3338, 0.0005, 0.0551], ["Si", 0.1664, 0.1668, 0.0549], ["Si", 0.3332, 0.4999, 0.0547], ["Si", 0.5006, 0.8335, 0.055], ["Si", 0.5001, 0.3335, 0.0546], ["Si", 0.6666, 0.6665, 0.0546], ["Si", 0.8326, 0.0004, 0.0548], ["Si", 0.6673, 0.1678, 0.0547], ["Si", 0.8332, 0.5008, 0.0545], ["Si", 0.9996, 0.8336, 0.055], ["Si", 0.0006, 0.3343, 0.055], ["C", 0.1667, 0.5, 0.0688], ["C", 0.3333, 0.8333, 0.0688], ["C", 0.1667, 1.0, 0.0688], ["C", 0.3333, 0.3333, 0.0688], ["C", 0.5, 0.6667, 0.0688], ["C", 0.5, 0.1667, 0.0688], ["C", 0.6667, 0.5, 0.0688], ["C", 0.8333, 0.8333, 0.0688], ["C", 0.6667, 1.0, 0.0688], ["C", 0.8333, 0.3333, 0.0688], ["C", 0.0, 0.6667, 0.0688], ["C", 0.0, 0.1667, 0.0688], ["Si", 0.1667, 0.5, 0.1103], ["Si", 0.3333, 0.8333, 0.1103], ["Si", 0.1667, 1.0, 0.1103], ["Si", 0.3333, 0.3333, 0.1103], ["Si", 0.5, 0.6667, 0.1103], ["Si", 0.5, 0.1667, 0.1103], ["Si", 0.6667, 0.5, 0.1103], ["Si", 0.8333, 0.8333, 0.1103], ["Si", 0.6667, 1.0, 0.1103], ["Si", 0.8333, 0.3333, 0.1103], ["Si", 0.0, 0.6667, 0.1103], ["Si", 0.0, 0.1667, 0.1103], ["C", 0.1667, 0.6667, 0.1241], ["C", 0.3333, 0.0, 0.1241], ["C", 0.1667, 0.1667, 0.1241], ["C", 0.3333, 0.5, 0.1241], ["C", 0.5, 0.8333, 0.1241], ["C", 0.5, 0.3333, 0.1241], ["C", 0.6667, 0.6667, 0.1241], ["C", 0.8333, 0.0, 0.1241], ["C", 0.6667, 0.1667, 0.1241], ["C", 0.8333, 0.5, 0.1241], ["C", 0.0, 0.8333, 0.1241], ["C", 0.0, 0.3333, 0.1241], ["Si", 0.1667, 0.6667, 0.1654], ["Si", 0.3333, 0.0, 0.1654], ["Si", 0.1667, 0.1667, 0.1654], ["Si", 0.3333, 0.5, 0.1654], ["Si", 0.5, 0.8333, 0.1654], ["Si", 0.5, 0.3333, 0.1654], ["Si", 0.6667, 0.6667, 0.1654], ["Si", 0.8333, 0.0, 0.1654], ["Si", 0.6667, 0.1667, 0.1654], ["Si", 0.8333, 0.5, 0.1654], ["Si", 0.0, 0.8333, 0.1654], ["Si", 0.0, 0.3333, 0.1654], ["C", 1.0, 0.5, 0.1791], ["C", 0.1667, 0.8333, 0.1791], ["C", 0.0, 0.0, 0.1791], ["C", 0.1667, 0.3333, 0.1791], ["C", 0.3333, 0.6667, 0.1791], ["C", 0.3333, 0.1667, 0.1791], ["C", 0.5, 0.5, 0.1791], ["C", 0.6667, 0.8333, 0.1791], ["C", 0.5, 1.0, 0.1791], ["C", 0.6667, 0.3333, 0.1791], ["C", 0.8333, 0.6667, 0.1791], ["C", 0.8333, 0.1667, 0.1791], ["Si", 1.0, 0.5, 0.2205], ["Si", 0.1667, 0.8333, 0.2205], ["Si", 0.0, 0.0, 0.2205], ["Si", 0.1667, 0.3333, 0.2205], ["Si", 0.3333, 0.6667, 0.2205], ["Si", 0.3333, 0.1667, 0.2205], ["Si", 0.5, 0.5, 0.2205], ["Si", 0.6667, 0.8333, 0.2205], ["Si", 0.5, 1.0, 0.2205], ["Si", 0.6667, 0.3333, 0.2205], ["Si", 0.8333, 0.6667, 0.2205], ["Si", 0.8333, 0.1667, 0.2205], ["C", 0.1667, 0.6667, 0.2343], ["C", 0.3333, 0.0, 0.2343], ["C", 0.1667, 0.1667, 0.2343], ["C", 0.3333, 0.5, 0.2343], ["C", 0.5, 0.8333, 0.2343], ["C", 0.5, 0.3333, 0.2343], ["C", 0.6667, 0.6667, 0.2343], ["C", 0.8333, 0.0, 0.2343], ["C", 0.6667, 0.1667, 0.2343], ["C", 0.8333, 0.5, 0.2343], ["C", 0.0, 0.8333, 0.2343], ["C", 0.0, 0.3333, 0.2343], ["H", 0.1667, 0.6667, 0.2578], ["H", 0.3333, 0.0, 0.2578], ["H", 0.1667, 0.1667, 0.2578], ["H", 0.3333, 0.5, 0.2578], ["H", 0.5, 0.8333, 0.2578], ["H", 0.5, 0.3333, 0.2578], ["H", 0.6667, 0.6667, 0.2578], ["H", 0.8333, 0.0, 0.2578], ["H", 0.6667, 0.1667, 0.2578], ["H", 0.8333, 0.5, 0.2578], ["H", 0.0, 0.8333, 0.2578], ["H", 0.0, 0.3333, 0.2578], ["O", 0.0382, 0.2213, 0.6871], ["O", 0.3185, 0.3839, 0.8758], ["O", 0.0842, 0.0041, 0.6896], ["Nb", 0.6724, 0.1948, 0.6639], ["O", 0.0966, 0.438, 0.8483], ["O", 0.8435, 0.6871, 0.6358], ["O", 0.8308, 0.717, 0.6916], ["O", 0.1682, 0.8219, 0.9655], ["O", 0.8124, 0.4997, 0.7323], ["O", 0.0031, 0.9256, 0.9093], ["O", 0.7915, 0.2356, 0.8333], ["Nb", 0.9369, 0.4693, 0.8366], ["O", 0.5386, 0.4482, 0.7243], ["O", 0.3374, 0.3239, 0.6854], ["Nb", 0.4142, 0.9194, 0.8749], ["O", 0.7242, 0.6817, 0.911], ["Dy", 0.6092, 0.2475, 0.8057], ["Dy", 0.6927, 0.7989, 0.8649], ["O", 0.3043, 0.167, 0.6362], ["O", 0.0039, 0.9912, 0.6369], ["O", 0.4365, 0.9131, 0.7271], ["O", 0.3405, 0.8511, 0.9159], ["Dy", 0.498, 0.1559, 0.936], ["O", 0.8665, 0.7656, 0.8449], ["Nb", 0.9915, 0.8229, 0.6637], ["Nb", 0.1843, 0.1867, 0.6669], ["O", 0.1975, 0.1826, 0.7466], ["O", 0.673, 0.8305, 0.8138], ["O", 0.8556, 0.034, 0.8509], ["Nb", 0.8356, 0.8552, 0.9319], ["O", 0.0122, 0.5141, 0.9635], ["O", 0.5595, 0.0994, 0.8941], ["Nb", 0.7767, 0.0439, 0.8145], ["O", 0.5806, 0.3811, 0.903], ["O", 0.3238, 0.1585, 0.964], ["Nb", 0.3572, 0.3637, 0.7481], ["O", 0.4895, 0.2708, 0.841], ["O", 0.7472, 0.9362, 0.9077], ["Nb", 0.9694, 0.6927, 0.726], ["O", 0.3848, 0.4477, 0.7857], ["Dy", 0.4816, 0.6543, 0.9355], ["O", 0.8776, 0.5147, 0.8694], ["Nb", 0.1833, 0.7025, 0.9359], ["O", 0.8495, 0.3375, 0.9144], ["O", 0.9577, 0.8261, 0.7517], ["O", 0.1784, 0.5248, 0.9189], ["Dy", 0.9755, 0.0351, 0.7345], ["O", 0.5731, 0.9366, 0.8539], ["O", 0.2883, 0.9628, 0.8572], ["O", 0.3559, 0.7111, 0.6357], ["O", 0.0274, 0.6797, 0.9138], ["O", 0.8247, 0.1858, 0.6363], ["Dy", 0.7846, 0.1423, 0.8838], ["O", 0.6257, 0.0131, 0.6818], ["O", 0.4762, 0.7507, 0.7643], ["Nb", 0.6344, 0.3262, 0.7308], ["O", 0.1026, 0.666, 0.7457], ["O", 0.509, 0.5106, 0.6366], ["O", 0.2912, 0.4758, 0.7333], ["O", 0.0862, 0.756, 0.6916], ["Nb", 0.4281, 0.2918, 0.8776], ["Dy", 0.1545, 0.1409, 0.9326], ["Nb", 0.5209, 0.6535, 0.7923], ["O", 0.1548, 0.3221, 0.963], ["O", 0.0119, 0.4904, 0.6351], ["O", 0.8007, 0.4617, 0.8054], ["O", 0.4148, 0.6113, 0.8308], ["O", 0.0462, 0.6665, 0.8249], ["O", 0.9028, 0.0806, 0.7851], ["Dy", 0.0497, 0.7795, 0.8688], ["O", 0.5108, 0.2728, 0.764], ["Dy", 0.5704, 0.5498, 0.6806], ["Dy", 0.2929, 0.6743, 0.7244], ["O", 0.4865, 0.7053, 0.6888], ["O", 0.5094, 0.0087, 0.9649], ["Nb", 0.0286, 0.3796, 0.6674], ["O", 0.493, 0.5015, 0.963], ["O", 0.8383, 0.6865, 0.9622], ["O", 0.6621, 0.8354, 0.6356], ["O", 0.152, 0.5299, 0.6885], ["Dy", 0.8787, 0.7004, 0.8006], ["Nb", 0.2955, 0.556, 0.8631], ["O", 0.3168, 0.14, 0.9034], ["O", 0.6113, 0.0415, 0.7911], ["Nb", 0.5228, 0.839, 0.6593], ["O", 0.8613, 0.2018, 0.964], ["O", 0.6676, 0.3434, 0.9626], ["O", 0.656, 0.3169, 0.635], ["O", 0.1488, 0.3205, 0.6369], ["O", 0.9827, 0.9924, 0.964], ["O", 0.0119, 0.2139, 0.9102], ["O", 0.5164, 0.0112, 0.6353], ["O", 0.6682, 0.6263, 0.7807], ["O", 0.468, 0.6679, 0.8882], ["Nb", 0.6006, 0.9817, 0.7487], ["Nb", 0.0031, 0.3442, 0.9357], ["O", 0.8434, 0.3265, 0.6841], ["O", 0.6913, 0.1889, 0.7414], ["O", 0.2567, 0.7103, 0.8672], ["O", 0.7406, 0.9521, 0.7331], ["O", 0.3279, 0.6765, 0.9649], ["Dy", 0.7915, 0.5141, 0.9269], ["O", 0.1373, 0.8292, 0.6364], ["O", 0.5708, 0.25, 0.6924], ["O", 0.6707, 0.8249, 0.9629]]}, "structure_after_r2scan": {"lattice_angstrom": [[9.228, 5.328, 0.0], [-9.228, 5.328, 0.0], [0.0, 0.0, 45.672]], "sites_fractional": [["Si", 0.0008, 0.4979, 0.6001], ["Si", 0.1615, 0.8312, 0.6005], ["Si", 0.9997, 0.9971, 0.6007], ["Si", 0.1635, 0.331, 0.6001], ["Si", 0.3338, 0.6713, 0.6], ["Si", 0.3285, 0.1657, 0.6006], ["Si", 0.5001, 0.5, 0.6014], ["Si", 0.6669, 0.8322, 0.5985], ["Si", 0.5006, 0.0012, 0.5992], ["Si", 0.6625, 0.3301, 0.5998], ["Si", 0.834, 0.6684, 0.6], ["Si", 0.8316, 0.1685, 0.6003], ["C", 0.1657, 0.667, 0.5867], ["C", 0.3314, 0.9989, 0.5875], ["C", 0.1636, 0.1656, 0.5863], ["C", 0.3319, 0.5007, 0.5879], ["C", 0.5011, 0.8345, 0.5856], ["C", 0.4971, 0.3322, 0.5869], ["C", 0.6663, 0.6658, 0.5863], ["C", 0.8338, 0.001, 0.5874], ["C", 0.6659, 0.1666, 0.5856], ["C", 0.8322, 0.499, 0.5876], ["C", 0.9988, 0.8331, 0.5855], ["C", 0.9989, 0.3318, 0.586], ["Si", 0.1664, 0.6667, 0.5452], ["Si", 0.3328, 0.9998, 0.5454], ["Si", 0.1658, 0.1663, 0.545], ["Si", 0.3329, 0.5, 0.5456], ["Si", 0.5001, 0.8335, 0.5445], ["Si", 0.4992, 0.333, 0.5453], ["Si", 0.6666, 0.6663, 0.545], ["Si", 0.8339, 0.0005, 0.5452], ["Si", 0.6666, 0.1666, 0.5447], ["Si", 0.8331, 0.4998, 0.5454], ["Si", 0.9998, 0.8334, 0.5448], ["Si", 0.9997, 0.3328, 0.5449], ["C", 0.1667, 0.5, 0.5312], ["C", 0.3333, 0.8333, 0.5312], ["C", 0.1667, 1.0, 0.5312], ["C", 0.3333, 0.3333, 0.5312], ["C", 0.5, 0.6667, 0.5312], ["C", 0.5, 0.1667, 0.5312], ["C", 0.6667, 0.5, 0.5312], ["C", 0.8333, 0.8333, 0.5312], ["C", 0.6667, 1.0, 0.5312], ["C", 0.8333, 0.3333, 0.5312], ["C", 0.0, 0.6667, 0.5312], ["C", 0.0, 0.1667, 0.5312], ["Si", 0.1667, 0.5, 0.4898], ["Si", 0.3333, 0.8333, 0.4898], ["Si", 0.1667, 1.0, 0.4898], ["Si", 0.3333, 0.3333, 0.4898], ["Si", 0.5, 0.6667, 0.4898], ["Si", 0.5, 0.1667, 0.4898], ["Si", 0.6667, 0.5, 0.4898], ["Si", 0.8333, 0.8333, 0.4898], ["Si", 0.6667, 1.0, 0.4898], ["Si", 0.8333, 0.3333, 0.4898], ["Si", 0.0, 0.6667, 0.4898], ["Si", 0.0, 0.1667, 0.4898], ["C", 0.1667, 0.6667, 0.476], ["C", 0.3333, 0.0, 0.476], ["C", 0.1667, 0.1667, 0.476], ["C", 0.3333, 0.5, 0.476], ["C", 0.5, 0.8333, 0.476], ["C", 0.5, 0.3333, 0.476], ["C", 0.6667, 0.6667, 0.476], ["C", 0.8333, 0.0, 0.476], ["C", 0.6667, 0.1667, 0.476], ["C", 0.8333, 0.5, 0.476], ["C", 0.0, 0.8333, 0.476], ["C", 0.0, 0.3333, 0.476], ["Si", 0.1667, 0.6667, 0.4346], ["Si", 0.3333, 0.0, 0.4346], ["Si", 0.1667, 0.1667, 0.4346], ["Si", 0.3333, 0.5, 0.4346], ["Si", 0.5, 0.8333, 0.4346], ["Si", 0.5, 0.3333, 0.4346], ["Si", 0.6667, 0.6667, 0.4346], ["Si", 0.8333, 0.0, 0.4346], ["Si", 0.6667, 0.1667, 0.4346], ["Si", 0.8333, 0.5, 0.4346], ["Si", 0.0, 0.8333, 0.4346], ["Si", 0.0, 0.3333, 0.4346], ["C", 1.0, 0.5, 0.421], ["C", 0.1667, 0.8333, 0.421], ["C", 0.0, 0.0, 0.421], ["C", 0.1667, 0.3333, 0.421], ["C", 0.3333, 0.6667, 0.421], ["C", 0.3333, 0.1667, 0.421], ["C", 0.5, 0.5, 0.421], ["C", 0.6667, 0.8333, 0.421], ["C", 0.5, 1.0, 0.421], ["C", 0.6667, 0.3333, 0.421], ["C", 0.8333, 0.6667, 0.421], ["C", 0.8333, 0.1667, 0.421], ["Si", 1.0, 0.5, 0.3795], ["Si", 0.1667, 0.8333, 0.3795], ["Si", 0.0, 0.0, 0.3795], ["Si", 0.1667, 0.3333, 0.3795], ["Si", 0.3333, 0.6667, 0.3795], ["Si", 0.3333, 0.1667, 0.3795], ["Si", 0.5, 0.5, 0.3795], ["Si", 0.6667, 0.8333, 0.3795], ["Si", 0.5, 1.0, 0.3795], ["Si", 0.6667, 0.3333, 0.3795], ["Si", 0.8333, 0.6667, 0.3795], ["Si", 0.8333, 0.1667, 0.3795], ["C", 0.1667, 0.6667, 0.3657], ["C", 0.3333, 0.0, 0.3657], ["C", 0.1667, 0.1667, 0.3657], ["C", 0.3333, 0.5, 0.3657], ["C", 0.5, 0.8333, 0.3657], ["C", 0.5, 0.3333, 0.3657], ["C", 0.6667, 0.6667, 0.3657], ["C", 0.8333, 0.0, 0.3657], ["C", 0.6667, 0.1667, 0.3657], ["C", 0.8333, 0.5, 0.3657], ["C", 0.0, 0.8333, 0.3657], ["C", 0.0, 0.3333, 0.3657], ["H", 0.1667, 0.6667, 0.3423], ["H", 0.3333, 0.0, 0.3423], ["H", 0.1667, 0.1667, 0.3423], ["H", 0.3333, 0.5, 0.3423], ["H", 0.5, 0.8333, 0.3423], ["H", 0.5, 0.3333, 0.3423], ["H", 0.6667, 0.6667, 0.3423], ["H", 0.8333, 0.0, 0.3423], ["H", 0.6667, 0.1667, 0.3423], ["H", 0.8333, 0.5, 0.3423], ["H", 0.0, 0.8333, 0.3423], ["H", 0.0, 0.3333, 0.3423], ["Si", 0.0005, 0.5011, 0.0004], ["Si", 0.1685, 0.8321, 0.0006], ["Si", 0.999, 0.9986, 0.0003], ["Si", 0.1654, 0.3302, 0.9994], ["Si", 0.3313, 0.6645, 0.0017], ["Si", 0.3344, 0.1649, 0.9997], ["Si", 0.4995, 0.5018, 0.998], ["Si", 0.6707, 0.8332, 0.9999], ["Si", 0.5022, 0.9978, 0.9999], ["Si", 0.6669, 0.3347, 0.9994], ["Si", 0.8345, 0.6694, 0.999], ["Si", 0.8355, 0.1699, 0.0003], ["C", 0.1658, 0.6658, 0.0146], ["C", 0.3347, 0.999, 0.0137], ["C", 0.167, 0.165, 0.0132], ["C", 0.3319, 0.4973, 0.0133], ["C", 0.5019, 0.8311, 0.0135], ["C", 0.4999, 0.3344, 0.0127], ["C", 0.6678, 0.666, 0.0134], ["C", 0.8342, 0.0015, 0.0135], ["C", 0.6677, 0.168, 0.0135], ["C", 0.8339, 0.5018, 0.0128], ["C", 0.0012, 0.8334, 0.0134], ["C", 0.0021, 0.3356, 0.0139], ["Si", 0.1662, 0.6662, 0.0555], ["Si", 0.3335, 0.9999, 0.0549], ["Si", 0.1668, 0.1664, 0.0548], ["Si", 0.333, 0.4989, 0.0548], ["Si", 0.5007, 0.8329, 0.055], ["Si", 0.4999, 0.3337, 0.0545], ["Si", 0.6667, 0.6661, 0.0547], ["Si", 0.8332, 0.0002, 0.055], ["Si", 0.6667, 0.167, 0.0548], ["Si", 0.8332, 0.5003, 0.0547], ["Si", 0.0001, 0.8332, 0.055], ["Si", 0.0007, 0.3341, 0.0551], ["C", 0.1667, 0.5, 0.0688], ["C", 0.3333, 0.8333, 0.0688], ["C", 0.1667, 1.0, 0.0688], ["C", 0.3333, 0.3333, 0.0688], ["C", 0.5, 0.6667, 0.0688], ["C", 0.5, 0.1667, 0.0688], ["C", 0.6667, 0.5, 0.0688], ["C", 0.8333, 0.8333, 0.0688], ["C", 0.6667, 1.0, 0.0688], ["C", 0.8333, 0.3333, 0.0688], ["C", 0.0, 0.6667, 0.0688], ["C", 0.0, 0.1667, 0.0688], ["Si", 0.1667, 0.5, 0.1103], ["Si", 0.3333, 0.8333, 0.1103], ["Si", 0.1667, 1.0, 0.1103], ["Si", 0.3333, 0.3333, 0.1103], ["Si", 0.5, 0.6667, 0.1103], ["Si", 0.5, 0.1667, 0.1103], ["Si", 0.6667, 0.5, 0.1103], ["Si", 0.8333, 0.8333, 0.1103], ["Si", 0.6667, 1.0, 0.1103], ["Si", 0.8333, 0.3333, 0.1103], ["Si", 0.0, 0.6667, 0.1103], ["Si", 0.0, 0.1667, 0.1103], ["C", 0.1667, 0.6667, 0.1241], ["C", 0.3333, 0.0, 0.1241], ["C", 0.1667, 0.1667, 0.1241], ["C", 0.3333, 0.5, 0.1241], ["C", 0.5, 0.8333, 0.1241], ["C", 0.5, 0.3333, 0.1241], ["C", 0.6667, 0.6667, 0.1241], ["C", 0.8333, 0.0, 0.1241], ["C", 0.6667, 0.1667, 0.1241], ["C", 0.8333, 0.5, 0.1241], ["C", 0.0, 0.8333, 0.1241], ["C", 0.0, 0.3333, 0.1241], ["Si", 0.1667, 0.6667, 0.1654], ["Si", 0.3333, 0.0, 0.1654], ["Si", 0.1667, 0.1667, 0.1654], ["Si", 0.3333, 0.5, 0.1654], ["Si", 0.5, 0.8333, 0.1654], ["Si", 0.5, 0.3333, 0.1654], ["Si", 0.6667, 0.6667, 0.1654], ["Si", 0.8333, 0.0, 0.1654], ["Si", 0.6667, 0.1667, 0.1654], ["Si", 0.8333, 0.5, 0.1654], ["Si", 0.0, 0.8333, 0.1654], ["Si", 0.0, 0.3333, 0.1654], ["C", 1.0, 0.5, 0.1791], ["C", 0.1667, 0.8333, 0.1791], ["C", 0.0, 0.0, 0.1791], ["C", 0.1667, 0.3333, 0.1791], ["C", 0.3333, 0.6667, 0.1791], ["C", 0.3333, 0.1667, 0.1791], ["C", 0.5, 0.5, 0.1791], ["C", 0.6667, 0.8333, 0.1791], ["C", 0.5, 1.0, 0.1791], ["C", 0.6667, 0.3333, 0.1791], ["C", 0.8333, 0.6667, 0.1791], ["C", 0.8333, 0.1667, 0.1791], ["Si", 1.0, 0.5, 0.2205], ["Si", 0.1667, 0.8333, 0.2205], ["Si", 0.0, 0.0, 0.2205], ["Si", 0.1667, 0.3333, 0.2205], ["Si", 0.3333, 0.6667, 0.2205], ["Si", 0.3333, 0.1667, 0.2205], ["Si", 0.5, 0.5, 0.2205], ["Si", 0.6667, 0.8333, 0.2205], ["Si", 0.5, 1.0, 0.2205], ["Si", 0.6667, 0.3333, 0.2205], ["Si", 0.8333, 0.6667, 0.2205], ["Si", 0.8333, 0.1667, 0.2205], ["C", 0.1667, 0.6667, 0.2343], ["C", 0.3333, 0.0, 0.2343], ["C", 0.1667, 0.1667, 0.2343], ["C", 0.3333, 0.5, 0.2343], ["C", 0.5, 0.8333, 0.2343], ["C", 0.5, 0.3333, 0.2343], ["C", 0.6667, 0.6667, 0.2343], ["C", 0.8333, 0.0, 0.2343], ["C", 0.6667, 0.1667, 0.2343], ["C", 0.8333, 0.5, 0.2343], ["C", 0.0, 0.8333, 0.2343], ["C", 0.0, 0.3333, 0.2343], ["H", 0.1667, 0.6667, 0.2578], ["H", 0.3333, 0.0, 0.2578], ["H", 0.1667, 0.1667, 0.2578], ["H", 0.3333, 0.5, 0.2578], ["H", 0.5, 0.8333, 0.2578], ["H", 0.5, 0.3333, 0.2578], ["H", 0.6667, 0.6667, 0.2578], ["H", 0.8333, 0.0, 0.2578], ["H", 0.6667, 0.1667, 0.2578], ["H", 0.8333, 0.5, 0.2578], ["H", 0.0, 0.8333, 0.2578], ["H", 0.0, 0.3333, 0.2578], ["O", 0.0376, 0.2125, 0.6857], ["O", 0.3276, 0.3517, 0.8732], ["O", 0.0904, 0.9982, 0.6896], ["Nb", 0.673, 0.1832, 0.6634], ["O", 0.1429, 0.4198, 0.8388], ["O", 0.8451, 0.6842, 0.6358], ["O", 0.838, 0.7063, 0.692], ["O", 0.1695, 0.8141, 0.9646], ["O", 0.8163, 0.4831, 0.7317], ["O", 0.0102, 0.9289, 0.9106], ["O", 0.8176, 0.2116, 0.8316], ["Nb", 0.9737, 0.4381, 0.8311], ["O", 0.5377, 0.4226, 0.724], ["O", 0.3379, 0.3201, 0.6842], ["Nb", 0.4275, 0.8871, 0.8757], ["O", 0.7526, 0.6718, 0.9088], ["Dy", 0.6292, 0.2215, 0.8041], ["Dy", 0.7081, 0.7674, 0.8647], ["O", 0.3048, 0.1613, 0.636], ["O", 0.0052, 0.9872, 0.6371], ["O", 0.4427, 0.8921, 0.7296], ["O", 0.3536, 0.8022, 0.9158], ["Dy", 0.5109, 0.1523, 0.9366], ["O", 0.881, 0.7262, 0.8429], ["Nb", 0.9941, 0.8164, 0.6633], ["Nb", 0.1836, 0.1789, 0.6662], ["O", 0.2091, 0.1643, 0.749], ["O", 0.7056, 0.8133, 0.812], ["O", 0.8693, 0.0055, 0.8519], ["Nb", 0.8455, 0.8417, 0.9327], ["O", 0.004, 0.5063, 0.9633], ["O", 0.5607, 0.0656, 0.8958], ["Nb", 0.8042, 0.0234, 0.8146], ["O", 0.5935, 0.3629, 0.9012], ["O", 0.3331, 0.1577, 0.9637], ["Nb", 0.3684, 0.3443, 0.7512], ["O", 0.5107, 0.2351, 0.841], ["O", 0.7344, 0.9029, 0.9081], ["Nb", 0.9764, 0.6759, 0.7244], ["O", 0.3974, 0.4358, 0.7882], ["Dy", 0.4937, 0.6838, 0.9365], ["O", 0.9292, 0.4806, 0.8655], ["Nb", 0.1785, 0.683, 0.9367], ["O", 0.836, 0.3144, 0.9151], ["O", 0.9707, 0.8081, 0.7514], ["O", 0.1593, 0.502, 0.9204], ["Dy", 0.9879, 0.0152, 0.7363], ["O", 0.5893, 0.9105, 0.8548], ["O", 0.2983, 0.9286, 0.8589], ["O", 0.3543, 0.7044, 0.6357], ["O", 0.0317, 0.6699, 0.9122], ["O", 0.8265, 0.1804, 0.6364], ["Dy", 0.786, 0.1112, 0.8845], ["O", 0.6246, 0.0009, 0.6821], ["O", 0.4991, 0.735, 0.7648], ["Nb", 0.6395, 0.3097, 0.7311], ["O", 0.1062, 0.6435, 0.7444], ["O", 0.5099, 0.5066, 0.6365], ["O", 0.3054, 0.4587, 0.7354], ["O", 0.0931, 0.7496, 0.6907], ["Nb", 0.4411, 0.2621, 0.8763], ["Dy", 0.1633, 0.1371, 0.9324], ["Nb", 0.5507, 0.6377, 0.7919], ["O", 0.1491, 0.3117, 0.9632], ["O", 0.0124, 0.4868, 0.6355], ["O", 0.8232, 0.4316, 0.8027], ["O", 0.4841, 0.6011, 0.834], ["O", 0.0713, 0.6393, 0.82], ["O", 0.9322, 0.066, 0.7852], ["Dy", 0.0679, 0.7337, 0.8646], ["O", 0.5193, 0.2634, 0.7654], ["Dy", 0.5616, 0.5329, 0.6809], ["Dy", 0.3022, 0.6529, 0.7255], ["O", 0.4862, 0.6931, 0.6886], ["O", 0.5065, 0.996, 0.9648], ["Nb", 0.0294, 0.3726, 0.667], ["O", 0.4963, 0.517, 0.9627], ["O", 0.8399, 0.6806, 0.9625], ["O", 0.6624, 0.831, 0.6356], ["O", 0.1565, 0.5174, 0.6893], ["Dy", 0.8982, 0.6676, 0.7984], ["Nb", 0.3293, 0.5319, 0.8603], ["O", 0.3289, 0.1216, 0.904], ["O", 0.6315, 0.0133, 0.7923], ["Nb", 0.521, 0.8289, 0.6591], ["O", 0.8539, 0.1899, 0.9648], ["O", 0.668, 0.3404, 0.9633], ["O", 0.6534, 0.3088, 0.6357], ["O", 0.1488, 0.3164, 0.6367], ["O", 0.9914, 0.9894, 0.964], ["O", 0.0031, 0.194, 0.9108], ["O", 0.5172, 0.0042, 0.6355], ["O", 0.6854, 0.5979, 0.7785], ["O", 0.4744, 0.635, 0.8897], ["Nb", 0.6114, 0.9611, 0.7496], ["Nb", 0.993, 0.325, 0.9363], ["O", 0.8437, 0.3173, 0.6841], ["O", 0.6895, 0.1712, 0.7454], ["O", 0.2752, 0.6764, 0.8643], ["O", 0.7544, 0.9412, 0.7328], ["O", 0.3201, 0.6628, 0.9657], ["Dy", 0.7979, 0.5046, 0.9284], ["O", 0.1397, 0.8251, 0.6362], ["O", 0.5694, 0.2252, 0.6937], ["O", 0.6842, 0.8308, 0.9637]]}, "definitions": "The barrier for holes is the channel's valence edge less the insulator's, and that for electrons is the insulator's conduction edge less the channel's. By our own rule, the glass's valence edge passes over one filled level for every 20 anions, which in oxides usually puts it 0.2 to 0.7 eV under the highest, and with nitrogen can put it further. Its conduction edge passes over up to as many empty levels that are spread over fewer than ten atoms.", "run_times": ["r²SCAN and HSE06 on the channel's crystal in our DFT code (8 atoms): 8 s on 16 vCPUs (Intel Xeon).", "melt, quench and vibrations of the glass with PET-MAD, 6 runs (99 atoms): 1,529 to 1,780 s each on 4 vCPUs (AMD EPYC).", "r²SCAN relaxation of the glass in our DFT code, 6 runs (99 atoms): 375 to 943 s each on 16 vCPUs (Intel Xeon).", "levels of the glass in our DFT code, once with HSE06 and twice with dielectric-dependent PBE0, 6 runs (99 atoms): 357 to 596 s each on 16 vCPUs (Intel Xeon).", "melt and quench of the insulator on the channel with PET-MAD, 10 runs (273 atoms): 925 to 1,387 s each on 16 vCPUs (AMD EPYC, Intel Xeon).", "r²SCAN relaxation of the stack in our DFT code, 10 runs (369 atoms): 254 to 592 s each on 16 vCPUs (Intel Xeon)."]}